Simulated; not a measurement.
{"title": "Y dissolved in TiSi₂", "series": ["Guests in TiSi₂, on the Si site", "Guests in TiSi₂, on the Ti site", "Y in silicides, on a metal's site", "Y in silicides, on a non-metal's site"], "method": "Plane-wave PAW DFT in our DFT code, in a neutral periodic cell of the ideal crystal, of fixed size, at 0 K, with no zero-point energy or spin–orbit coupling. The learned potential PET-OMat-S 1.0 proposed starting structures, and gives none of the values. r²SCAN relaxed them with quicker settings: a 2×2×2 k-mesh, a smearing of 0.2 eV, coarser grids, larger cores for a host's late metals, and plane waves that fade out around 390 eV. r²SCAN's energies are single points at those structures, on a 6×6×5 mesh (interpolated from a coarser one) with that cutoff at 390 eV and a search for lower electronic and magnetic states, and are extrapolated from a smearing of 0.1 eV to none. PBEsol, RPBE and optB86b-vdW gave single points on the coarse mesh, with spin only where r²SCAN has moments and with those structures stretched to each one's own lattice, and take r²SCAN's correction for the mesh.", "definitions": "A solution energy is that of putting one guest atom in the crystal, and is positive where that costs energy. The guest comes from hexagonal close-packed Y. A removed host atom goes to a reservoir at either of two limits. Each is where the host meets that pure element (hexagonal close-packed Ti; diamond-cubic Si) or, if that comes first, where the other element's vacancies cost nothing. Each method has its own limits, which are named as in r²SCAN. These are outer bounds, which ignore antisites, the host's other compounds and any that the guest would form. A relaxation volume is by how much the defect would swell the crystal at a fixed shape (which the bulk modulus also assumes), from the cell's pressure. The strain energy is roughly what that swelling would take off the solution energy, and hasn't been taken off. A route's highest saddle includes the making of any vacancy, and so is its activation energy in equilibrium, along its easiest direction. Routes and sites that aren't listed aren't compared, and may be lower.", "known_errors": "These solution energies haven't been checked against measurements. In compounds, activation energies were on average 51% off the measured ones, and 9 of 10 were too high. That misses our mark for the values. In tests, a final mesh 1.6 times as dense moved 9 solution energies by 0.03 eV on average (0.9% of their size, and 0.06 eV at most). Cells of twice the size moved 15 solution energies by 0.05 eV on average (1.4% of their size, and 0.19 eV at most). VASP in our DFT code's place moved 9 solution energies by 0.01 eV on average (0.3% of their size, and 0.03 eV at most).", "doubts": ["Some of these results are doubtful; see the notes after them."], "host": {"name": "TiSi₂", "structure": "the C54 phase", "space_group": "Fddd (70)", "r²SCAN lattice constants, Å": [4.779, 8.227, 8.523], "r²SCAN bulk modulus, GPa": 151, "supercell": "96 sites, at least 11.85 Å from their images", "formation energy, eV per atom": {"r²SCAN": -0.53, "PBEsol": -0.67, "RPBE": -0.52, "optB86b-vdW": -0.55}, "r²SCAN mean Bader charges, e": {"Ti": 1.25, "Si": -0.62}, "r²SCAN chemical potentials, in eV from the pure elements'": {"Ti-rich": {"Ti": 0.0, "Si": -0.79}, "Si-rich": {"Ti": -1.59, "Si": 0.0}}}, "sites": {"on the Ti site": {"solution energy, eV": {"against pure Ti": {"r²SCAN": 2.32, "PBEsol": 2.17, "RPBE": 2.03, "optB86b-vdW": 1.95}, "Ti-rich": {"r²SCAN": 2.32, "PBEsol": 2.17, "RPBE": 2.03, "optB86b-vdW": 1.95}, "Si-rich": {"r²SCAN": 0.73, "PBEsol": 0.16, "RPBE": 0.48, "optB86b-vdW": 0.3}}, "agreement": "r²SCAN, PBEsol, RPBE and optB86b-vdW put its value against pure Ti from 1.95 to 2.32 eV, a spread of 16% of r²SCAN's value.", "in r²SCAN": {"guest's nearest atoms' distances, Å": {"Si": [2.68, 2.68, 2.68, 2.68, 2.86, 2.86, 2.86, 2.86, 2.9, 2.9], "Ti": [3.21, 3.21, 3.21, 3.21]}, "guest's Bader charge, e": 1.36, "guest's Bader volume, Å³": 12.9, "guest's moment, μB": 0.0, "relaxation volume, Å³": 16.4, "those distances in the perfect crystal, Å": {"Si": [2.55, 2.55, 2.55, 2.55, 2.74, 2.74, 2.74, 2.74, 2.78, 2.78], "Ti": [3.19, 3.19, 3.19, 3.19]}, "guest's distance from the site, Å": 0.0, "largest move of a host atom, Å": 0.13, "strain energy of the fixed cell, eV": 0.09, "atoms around the guest (x y z from it, Å)": "Si 1.25 -0.77 2.24; Si 1.25 0.76 -2.25; Si -1.25 0.76 2.25; Si -1.25 -0.77 -2.24; Si -2.49 1.40 -0.03; Si 2.49 -1.41 -0.03; Si 2.49 1.41 0.03; Si -2.49 -1.41 0.03; Si 0.00 2.90 0.00; Si 0.00 -2.90 0.00; Ti -1.19 2.07 -2.14; Ti 1.19 2.07 2.14; Ti 1.19 -2.07 -2.14; Ti -1.19 -2.07 2.14"}}, "on the Si site": {"solution energy, eV": {"against pure Si": {"r²SCAN": 2.3, "PBEsol": 2.47, "RPBE": 2.26, "optB86b-vdW": 2.09}, "Ti-rich": {"r²SCAN": 1.51, "PBEsol": 1.46, "RPBE": 1.48, "optB86b-vdW": 1.27}, "Si-rich": {"r²SCAN": 2.3, "PBEsol": 2.47, "RPBE": 2.26, "optB86b-vdW": 2.09}}, "agreement": "r²SCAN, PBEsol, RPBE and optB86b-vdW put its value against pure Si from 2.09 to 2.47 eV, a spread of 17% of r²SCAN's value.", "in r²SCAN": {"guest's nearest atoms' distances, Å": {"Ti": [2.72, 2.73, 2.83, 2.83, 2.98], "Si": [2.76, 2.76, 2.79, 2.87, 2.88, 3.11, 3.11, 3.17, 3.18]}, "guest's Bader charge, e": 1.2, "guest's Bader volume, Å³": 13.9, "guest's moment, μB": 0.0, "relaxation volume, Å³": 16.9, "those distances in the perfect crystal, Å": {"Si": [2.52, 2.52, 2.67, 2.79, 2.79, 3.19, 3.19, 3.19, 3.19], "Ti": [2.55, 2.55, 2.74, 2.74, 2.78]}, "guest's distance from the site, Å": 0.07, "largest move of a host atom, Å": 0.27, "strain energy of the fixed cell, eV": 0.1, "atoms around the guest (x y z from it, Å)": "Ti -1.27 -0.84 -2.26; Ti 1.26 -0.84 2.27; Si 1.37 0.63 -2.30; Si -1.37 0.63 2.31; Si 0.00 2.79 0.01; Ti 2.49 1.33 0.00; Ti -2.50 1.33 0.02; Si 2.42 -1.55 0.06; Si -2.42 -1.55 -0.05; Ti 0.00 -2.98 0.01; Si -1.19 1.94 -2.11; Si 1.19 1.94 2.13; Si 1.15 -2.08 -2.09; Si -1.15 -2.08 2.10"}}}, "compared": {"Ti-rich": {"lowest of these sites": {"r²SCAN": "Si site", "PBEsol": "Si site", "RPBE": "Si site", "optB86b-vdW": "Si site"}, "each route's highest saddle over the guest on its lowest site, eV": {"by Ti vacancies": {"r²SCAN": 8.32, "PBEsol": 8.64, "RPBE": 7.68, "optB86b-vdW": 8.07}}}, "Si-rich": {"lowest of these sites": {"r²SCAN": "Ti site", "PBEsol": "Ti site", "RPBE": "Ti site", "optB86b-vdW": "Ti site"}, "each route's highest saddle over the guest on its lowest site, eV": {"by Ti vacancies": {"r²SCAN": 5.92, "PBEsol": 5.93, "RPBE": 5.59, "optB86b-vdW": 5.74}}}}, "notes_on_the_results": {"doubts": ["The route by Ti vacancies has doubts, which its own record lists."]}, "run_times": ["r²SCAN relaxation of the perfect supercell, in our DFT code (96 atoms): 31 s on 16 vCPUs (AMD EPYC).", "r²SCAN single points at the full cutoff, on the fine mesh with a search for lower electronic states, and on the coarse mesh, in our DFT code, 3 runs (96 atoms): 351 to 422 s each on 16 vCPUs (AMD EPYC, Intel Xeon).", "single points in PBEsol, RPBE, optB86b-vdW, in our DFT code, 3 runs (96 atoms): 50 to 262 s each on 8 vCPUs (AMD EPYC, Intel Xeon).", "relaxations of a reference crystal or molecule in each functional, in our DFT code, 8 runs (2 to 8 atoms): 5 to 85 s each on 8 vCPUs (AMD EPYC, Intel Xeon).", "a search for single sites' forms with the learned potential PET-OMat-S 1.0, which only proposes structures, 2 runs (96 atoms): 39 to 48 s each on 4 vCPUs (Intel Xeon).", "r²SCAN relaxations of one site, in our DFT code, 2 runs (96 atoms): 48 to 150 s each on 8 vCPUs (AMD EPYC, Intel Xeon)."]}